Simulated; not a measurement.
{"formula": "La2Pt4In3", "space_group": "Cmce", "property": "electric field gradients and quadrupole couplings", "method": {"name": "r²SCAN", "program": "dft", "known_error": "These runs use's own PAW data, which differ from the ground state's."}, "notes": ["The gradients are for atoms at rest. Vzz is the tensor's principal value of largest size. A coupling is the size of eQVzz/h, for the isotope's tabulated quadrupole moment Q (Stone, IAEA, INDC(NDS)-0833, 2021). A site's number counts its element's sites in the structure's order.", "Spin–orbit coupling is left out, which can move the gradients at and beside Pt and In. In our tests it moved some heavy elements' by next to nothing, and Bi's in Bi₂Se₃ by over half.", "At La, In1 and In2, a coarser mesh of k-points may change the gradient by up to a quarter, or by 0.04 × 10²¹ V/m² where it is small."], "caution": "Some of these results are doubtful; see the notes after them.", "values": {"sites": {"La": {"Vzz_1e21_V_per_m2": 7.82, "asymmetry": 0.38, "isotope": "139La", "quadrupole_coupling_size_MHz": 38.9, "highest_NQR_line_MHz": 8.22}, "Pt1": {"Vzz_1e21_V_per_m2": 29.8, "asymmetry": 0.2, "Vzz_axis": "towards a neighbouring La"}, "Pt2": {"Vzz_1e21_V_per_m2": -5.17, "asymmetry": 0.88, "Vzz_axis": "at 35° to its shortest bond (to In)"}, "In1": {"Vzz_1e21_V_per_m2": 10.3, "asymmetry": 0.66, "isotope": "115In", "quadrupole_coupling_size_MHz": 193, "highest_NQR_line_MHz": 30.9}, "In2": {"Vzz_1e21_V_per_m2": 6.22, "asymmetry": 0.96, "isotope": "115In", "quadrupole_coupling_size_MHz": 116, "highest_NQR_line_MHz": 17.8}}}, "structure": {"cell": {"a": 6.028, "b": 17.013, "c": 7.564}, "sites": [["La", "8f", 0, 0.1032, 0.4137], ["Pt", "8e", 0.25, 0.4291, 0.25], ["Pt", "8f", 0, 0.1675, 0.0261], ["In", "4a", 0, 0, 0], ["In", "8e", 0.25, 0.265, 0.25]], "relaxed_in": "r²SCAN", "starting_structure": "a calculated one from the Alexandria database"}, "ground_state": {"method": "r²SCAN", "program": "dft", "energy_above_hull_meV_per_atom": 31, "magnetic_order": "none"}, "notes_on_the_results": {"notes": ["By Löwdin's projections in the DFT code, Pt1's d orbitals hold 9.05 electrons, and dxy + dx²−y² − (dxz + dyz)/2 − dz² is +0.02, with z along the axis of Vzz; Pt2's d orbitals hold 9.04 electrons, and dxy + dx²−y² − (dxz + dyz)/2 − dz² is +0.06, with z along the axis of Vzz. These counts move charge from anions to cations, so they compare only between sites with like neighbours, and to about 0.03 electron. A positive imbalance makes Vzz more positive, but uneven p orbitals, which aren't counted, often outweigh it.", "The gradient at Pt1 and Pt2 is what is left of large parts that cancel.", "We haven't compared a gradient at Pt1 and Pt2 with measurement, so the known error doesn't cover it.", "Where the asymmetry is near 1, Vzz's sign and axis say little."]}, "run_times": {"this_property": ["r²SCAN single point with electric field gradients (18 atoms, 480 k-points): 2.8 min on 4 vCPUs (Intel Xeon).", "r²SCAN single point with electric field gradients on a coarser k-mesh as a check (18 atoms, 240 k-points): 54 s on 4 vCPUs (Intel Xeon).", "r²SCAN single point (18 atoms, 240 k-points): 29 s on 16 vCPUs (Intel Xeon).", "Together these used 22 vCPU-minutes."]}}